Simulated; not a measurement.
{"formula": "Tl4PbTe3", "space_group": "I4/mcm", "property": "relaxed structure and ground state", "method": {"name": "r²SCAN0", "program": "dft", "in_general": "The crystal is relaxed with density functional theory in a plane-wave PAW code, using r²SCAN0, a hybrid of r²SCAN with a quarter of exact exchange, with spin. DFT starts from a learned potential's guess (PET-MAD or PET-OMat) where that lies near the starting structure, and from the starting structure too where the guess goes far. A few collinear magnetic orders are tried wherever a moment survives, and the relaxation keeps the starting symmetry unless such an order lowers it. All this is at 0 K, for perfectly ordered crystals, without zero-point energy, spin–orbit coupling, a Hubbard U or long-range dispersion forces. Here r²SCAN relaxes each crystal first and searches its magnetic orders. r²SCAN0 then relaxes it again on a coarser k-mesh, and its energy is corrected to the usual mesh by the change that r²SCAN shows between the two. In HSE06, where we tested it, that leaves an error of about 2 meV per atom in an insulator, and up to 20 in a metal. Where both functionals give a crystal no moments and a gap of over 0.15 eV, and r²SCAN shows that the coarser mesh displaces its structure, that is corrected in the same way.", "caveats": ["r²SCAN0 is meant for wide gaps. In our tests, those that it put under 5 eV were 0.8 eV too wide on average.", "Spin–orbit coupling, which is left out, may narrow or close this gap. In our tests on 186 insulators with lead, pooled over methods from PBE and r²SCAN to hybrids and G₀W₀, it took 0.3 eV off the gap in the median, and up to 1.4."]}, "structure": {"cell": {"a": 8.94, "c": 13.33}, "sites": [["Tl", "16l", 0.1463, 0.6463, 0.1589], ["Pb", "4c", 0, 0, 0], ["Te", "4a", 0, 0, 0.25], ["Te", "8h", 0.3327, 0.8327, 0]], "relaxed_in": "r²SCAN0", "starting_structure": "a measured one from the Crystallography Open Database", "before_relaxation": {"space_group": "I4/mcm", "cell": {"a": 8.849, "c": 13.059}, "sites": [["Tl", "16l", 0.1476, 0.6476, 0.162], ["Pb", "4c", 0, 0, 0], ["Te", "4a", 0, 0, 0.25], ["Te", "8h", 0.336, 0.836, 0]]}}, "values": {"volume_Å3_per_atom": 33.29, "density_g_per_cm3": 8.78, "formation_energy_eV_per_atom": -0.451, "band_gap_eV": 1.22, "least_direct_gap_eV": 1.22, "magnetic_order": "none"}, "measured": ["Measured at an unlisted temperature: a = 8.849 Å and c = 13.059 Å (Inorganic Materials (USSR) 24, 1265, 1988; COD 1539243). The relaxed volume is 4.2% larger. In the measured cell, the relaxed fractional coordinates put every atom within 0.05 Å of its measured place."], "notes_on_the_results": {"notes": ["Relaxed Tl₄PbTe₃: space group I4/mcm, 16 atoms in the primitive cell, 33.29 Å³ per atom, 8.78 g/cm³", "Neighbours: Tl has 5 Te (1 at 3.17, 2 at 3.52 and 2 at 3.63 Å) and 4 Tl (2 at 3.57, 1 at 3.58 and 1 at 3.70 Å). Pb has 6 Te at 3.33 Å [PbTe₆ octahedron]. Te1 has 2 Pb at 3.33 Å and 8 Tl at 3.63 Å. Te2 has 6 Tl (2 at 3.17 and 4 at 3.52 Å) and 2 Pb at 3.33 Å.", "Formation energy: −0.451 eV per atom, from hcp Tl (space group P6_3/mmc), fcc Pb (space group Fm-3m) and trigonal Te (space group P3_121).", "Magnetism: no moments.", "r²SCAN had relaxed the crystal to 33.39 Å³ per atom.", "Band gap (r²SCAN0): 1.22 eV, direct, at Γ. Spin–orbit coupling, which is left out, may narrow or close this gap. In our tests on 186 insulators with lead, pooled over methods from PBE and r²SCAN to hybrids and G₀W₀, it took 0.3 eV off the gap in the median, and up to 1.4. On this structure r²SCAN's gap is 0.43 eV, and direct. r²SCAN0 is meant for wide gaps. In our tests, those that it put under 5 eV were 0.8 eV too wide on average."]}, "run_times": {"this_calculation": ["r²SCAN single point, 3 runs (16 atoms): from 10 s (16 k-points) to 25 s (128 k-points) on 4 vCPUs, summing to 46 s.", "r²SCAN relaxation, 2 runs (16 atoms, 75 k-points): 6 s (2 steps) and 17 s (5 steps) on 16 vCPUs (AMD EPYC).", "r²SCAN0 relaxation (16 atoms, 16 k-points, 4 steps): 78 s on 16 vCPUs (AMD EPYC).", "r²SCAN single point with band energies (16 atoms, 75 k-points, bands at 42 k-points): 11 s on 16 vCPUs (AMD EPYC).", "r²SCAN single point with band energies (16 atoms, 75 k-points, bands at 3 k-points): 20 s on 4 vCPUs (Intel Xeon).", "r²SCAN0 single point (16 atoms, 3×3×3 k-mesh): 29 s on 16 vCPUs (AMD EPYC).", "r²SCAN0 single point with band energies (16 atoms, 3×3×3 k-mesh, bands at 3 k-points): 91 s on 16 vCPUs (Intel Xeon).", "Together these used 66 vCPU-minutes."]}}